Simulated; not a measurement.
{"formula": "Ca2YbCu2O4Cl2", "space_group": "I4/mmm", "property": "relaxed structure and formation energy", "method": {"name": "r²SCAN+U (U = 3 eV on Cu)", "program": "dft", "known_error": "On oxides, oxysalts and halides of mono- and divalent Cu in our tests, each left out of the fit of its elements' energies, it missed measured formation enthalpies by 0.02 eV per atom on average."}, "notes": ["A learned potential took the relaxation's first steps, and DFT finished it. No distortion of lower symmetry was looked for, except any that an order of spins or orbitals brings, so the crystal may be unstable against one.", "The values with spin–orbit coupling rest on a further run, with no atom moved and the spins started along c. All the others leave it out.", "The hull is built from a list of measured and predicted phases of these elements, in the same method. Most of those were relaxed by a learned potential and then loosely by DFT, which in a few left the potential's cell as it was.", "The energies of the metals with a U, and of O₂, F₂ and Cl₂, each have a shift that is fitted to measured formation enthalpies.", "The states at the Fermi level are averaged over about 0.1 eV.", "Our list of phases has no other structure of this formula, so none was compared.", "r²SCAN binds trivalent Yb too weakly, by about 0.6 eV for each Yb atom beyond its usual error, and divalent YbCl₂ by 0.4, in our tests against measurement. It also puts Yb's filled 4f levels too high, which narrows the gap of a compound of divalent Yb or closes it.", "r²SCAN+U can choose the wrong magnetic order, or give one to a crystal that really has none."], "caution": "Some of these results are doubtful; see the notes after them.", "values": {"formation_energy_eV_per_atom": -2.307, "energy_above_hull_meV_per_atom": 86, "band_gap_eV": 0.0, "states_at_fermi_level_per_eV_per_atom": 0.53, "unenhanced_sommerfeld_coefficient_mJ_per_K2_per_mol_of_atoms": 1.25, "density_g_per_cm3": 5.39, "volume_Å3_per_atom": 14.44, "magnetic_order": "antiferromagnetic", "kind_of_order_is_decided_in_this_method": true, "net_moment_μB_per_formula_unit": 0.0, "formation_energy_with_spin_orbit_eV_per_atom": -2.313, "band_gap_with_spin_orbit_eV": 0.0, "states_at_fermi_level_with_spin_orbit_per_eV_per_atom": 0.53, "dimensions_of_bonding": 3, "is_polar": false, "nearest_neighbours_Å": {"Cu–O": 1.95, "Yb–O": 2.46, "Ca–O": 2.52, "Cu–Cl": 2.79}, "neighbours": {"Ca": "4 O at 2.52 Å, 5 Cl (4 at 2.98 and 1 at 3.16 Å) and 1 Yb at 3.10 Å", "Yb": "8 O at 2.46 Å [YbO₈ cube]", "Cu": "4 O at 1.95 Å, 1 Cl at 2.79 Å and 1 Cu at 2.90 Å", "O": "2 Cu at 1.95 Å (177° apart), 2 Yb at 2.46 Å and 2 Ca at 2.52 Å", "Cl": "1 Cu at 2.79 Å and 5 Ca (4 at 2.98 and 1 at 3.16 Å)"}, "shortest_distances_of_other_pairs_Å": {"Yb–Cu": 3.11, "Ca–Cu": 3.21, "Ca–Ca": 3.89, "Yb–Yb": 3.89}, "lowest_mixture_of_other_formulas": [{"formula": "Ca2CuO2Cl2", "space_group": "I4/mmm", "share_of_atoms": 0.636, "formation_energy_eV_per_atom": -2.367, "structure_is_from": "the Materials Project"}, {"formula": "Yb2O3", "space_group": "Ia-3", "share_of_atoms": 0.227, "formation_energy_eV_per_atom": -3.558, "structure_is_from": "the Materials Project"}, {"formula": "Cu2O", "space_group": "Pn-3m", "share_of_atoms": 0.136, "formation_energy_eV_per_atom": -0.575, "structure_is_from": "the Materials Project"}], "energy_above_that_mixture_meV_per_atom": 86}, "structure": {"cell": {"a": 3.89, "c": 20.99}, "sites": [["Ca", "4e", 0, 0, 0.1475], ["Yb", "2a", 0, 0, 0], ["Cu", "4e", 0, 0, 0.431], ["O", "8g", 0, 0.5, 0.0715], ["Cl", "4e", 0, 0, 0.2982]], "relaxed_in": "r²SCAN+U (U = 3 eV on Cu)", "before_relaxation": {"source": "a calculated one from the Open Quantum Materials Database", "space_group": "I4/mmm", "cell": {"a": 3.824, "c": 20.791}, "sites": [["Ca", "4e", 0, 0, 0.1484], ["Yb", "2a", 0, 0, 0], ["Cu", "4e", 0, 0, 0.4314], ["O", "8g", 0, 0.5, 0.0734], ["Cl", "4e", 0, 0, 0.297]]}}, "notes_on_the_results": {"notes": ["Through its 4 O and 5 Cl, Ca shares faces with 4 Ca, 1 Yb and 4 Cu, edges with 4 Ca, and corners with 4 Ca, 4 Yb and 1 Cu. Through its 8 O, Yb shares faces with 2 Ca, edges with 4 Yb and 8 Cu, and corners with 8 Ca. Through its 4 O and 1 Cl, Cu shares faces with 4 Ca, edges with 4 Yb, and corners with 1 Ca and 4 Cu (Cu–O–Cu 177°).", "The formation energy is relative to fcc Ca, fcc Yb, Cu's fitted energy, O₂'s fitted energy and Cl₂'s fitted energy.", "Occupations of the d shells' natural orbitals, out of 1 for each spin, with U = 3 eV on Cu: Cu, majority 1.00 × 3, 0.97, 0.96 and minority 1.00, 0.99 × 2, 0.96, 0.64.", "The electrons with a U may settle in several states, and this is the lowest that a search found in this cell.", "The crystal comes out as a metal with its U, which suits insulators: a U favours moments, and an order of charges or orbitals that would open a gap can be missed."]}, "run_times": {"relaxation_and_ground_state": ["The learned potential PET-MAD, first guess at the structure, which DFT may not use (11 atoms): 10 s on 4 vCPUs (AMD EPYC).", "r²SCAN+U single point, 16 runs: from 27 s (11 atoms, 128 k-points, light settings) to 13 min (22 atoms, 64 k-points, spin-polarised, light settings) on 4 vCPUs (Intel Xeon), summing to 47 min.", "r²SCAN+U single point, 7 runs (spin-polarised): from 33 s (22 atoms, 64 k-points, light settings) to 2.8 min (22 atoms, 320 k-points) on 16 vCPUs (Intel Xeon), summing to 9.7 min.", "r²SCAN+U search for the lowest filling of the orbitals, 2 runs (spin-polarised, light settings): 93 s (11 atoms, 25 k-points) and 2.1 min (22 atoms, 10 k-points) on 4 vCPUs (Intel Xeon).", "r²SCAN+U relaxation, 2 runs (spin-polarised): 1.8 min (11 atoms, 256 k-points, 8 steps) and 11 min (22 atoms, 320 k-points, 6 steps) on 16 vCPUs (Intel Xeon).", "r²SCAN+U single point with band energies (22 atoms, 320 k-points, bands at 225 k-points, spin-polarised): 15 min on 16 vCPUs (Intel Xeon).", "r²SCAN+U single point with density of states (22 atoms, 64 k-points, 512-point k-mesh for the density of states, spin-polarised): 2.4 min on 16 vCPUs (Intel Xeon).", "r²SCAN+U+SOC single point with density of states (22 atoms, 64 k-points, 512-point k-mesh for the density of states): 39 min on 16 vCPUs (Intel Xeon).", "Together these used 24 vCPU-hours."]}}